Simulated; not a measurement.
{"formula": "AgInGeO4", "space_group": "I-4", "property": "orbital make-up of the electronic states", "method": {"name": "r²SCAN, with Löwdin's projections of the states", "program": "our DFT code", "known_error": "In our tests on 61 crystals, our DFT code and VASP agreed within 0.05 eV on a centre and 1 point on a share nine times in ten, but another choice of orbitals often changes a share by 10 to 60% of itself, and typically moves a centre by 0.1 eV, or by 0.3 for an early metal's d and 0.7 for a metal's p."}, "notes": ["Our DFT code projects the states on free atoms' orbitals, made orthogonal by Löwdin's method, and our own script averages over energy, so counts and shares are approximate.", "A shell's centre is the mean energy of the middle 80% of its filled states, over all its element's atoms, and its marks are the means around their 10% and 90% points. Its count includes its share of the bonds, so a formally empty shell has one too.", "What a shell has below the lowest energy that is counted, as in the 2s bands of N, O and F, is left out, so its count can be short.", "Energies are from the valence-band top, and states are counted down to −12 eV, or −17 for In 5s and Ge 4s. A shell may have gaps between its marks, so its centre is a mean and needn't be a level. Weight in a distant band can pull a mark far out, and the centre too.", "The shares of the highest filled and the lowest empty state are means over any states that are degenerate with them. Those within 0.3 eV can differ, since a flatter band nearby can outweigh that state.", "These states are calculated without spin–orbit coupling, which would split In 5p.", "The remaining notes are on the crystal's structure and ground state.", "r²SCAN puts Cu's and Ag's filled d levels too high, so such a compound's gap is typically 0.8 to 1.5 eV too narrow, and can close."], "caution": "Some of these results are doubtful; see the notes after them.", "structure": {"cell": {"a": 5.43, "c": 7.789}, "sites": [["Ag", "2a", 0, 0, 0], ["In", "2b", 0, 0, 0.5], ["Ge", "2c", 0, 0.5, 0.25], ["O", "8g", 0.1662, 0.2851, 0.3718]], "relaxed_in": "r²SCAN", "starting_structure": "a calculated one from the Alexandria database"}, "values": {"filled_shells": {"Ag 4d": {"electrons_per_atom": 9.9, "centre_eV": -1.29, "lower_mark_eV": -3.1, "upper_mark_eV": -0.3}, "In 5s": {"electrons_per_atom": 0.5, "centre_eV": -5.77, "lower_mark_eV": -7.7, "upper_mark_eV": -3.1}, "In 5p": {"electrons_per_atom": 0.7, "centre_eV": -3.86, "lower_mark_eV": -5.9, "upper_mark_eV": -2.0}, "Ge 4s": {"electrons_per_atom": 0.5, "centre_eV": -7.59, "lower_mark_eV": -9.0, "upper_mark_eV": -6.3}, "Ge 4p": {"electrons_per_atom": 1.0, "centre_eV": -4.6, "lower_mark_eV": -5.9, "upper_mark_eV": -2.8}, "O 2p": {"electrons_per_atom": 5.0, "centre_eV": -3.15, "lower_mark_eV": -5.9, "upper_mark_eV": -1.2}}, "shares_within_0.3_eV_of_the_valence_band_top_percent": {"Ag 4d": 62, "O 2p": 33, "Ge 4p": 1, "In 5p": 1, "the rest": 3}, "shares_within_0.3_eV_of_the_conduction_band_bottom_percent": {"In 5s": 24, "O 2p": 10, "Ge 4s": 7, "Ag 4d": 2, "In 5p": 1, "the rest": 56}, "shares_of_the_highest_filled_state_percent": {"Ag 4d": 60, "O 2p": 36, "Ge 4p": 1, "the rest": 2}, "shares_of_the_lowest_empty_state_percent": {"In 5s": 25, "Ge 4s": 8, "O 2p": 5, "Ag 4d": 1, "the rest": 60}}, "ground_state": {"method": "r²SCAN", "program": "our DFT code", "energy_above_hull_meV_per_atom": 124, "magnetic_order": "none"}, "notes_on_the_results": {"notes": ["The rest of the states lies in shells that aren't named, such as most elements' outer s, or in no orbital, as between the atoms. At the conduction-band bottom it is so large that the named shells are a poor description. Most metals' empty p shells aren't projected on, so their neighbours' counts and shares take in part of that weight."]}, "run_times": {"this_property": ["Our DFT code, r²SCAN single point with density of states (7 atoms, 7×7×7 k-mesh, 14×14×14 k-mesh for the density of states): 20 s on 16 vCPUs (AMD EPYC)."]}}